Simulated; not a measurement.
{"formula": "TaMo3Ga2C2", "space_group": "P3m1", "property": "Bader charges", "method": {"name": "r²SCAN, with Bader's analysis of the density", "program": "our DFT code", "known_error": "In our tests on over 100 crystals, our DFT code's and VASP's mean charges of an element differed by 0.01 e in the median, and by about 0.3 e at most, in perchlorates, where our DFT code's match a calculation with all the electrons."}, "notes": ["Sites are numbered by element in the order of the structure's list, and are given only where an element's atoms differ by 0.05 e or more.", "A Bader charge is not an oxidation state: in a salt it's usually smaller, and in an alloy it also counts how the atoms share the space.", "Our own script averages the atoms' charges, and gives any maximum of the density on a bond between two like atoms of a non-metal or metalloid to those atoms.", "Electrons between the atoms, as in an electride, count as an atom's unless the density has a maximum there.", "The values leave out spin–orbit coupling."], "values": {"mean_charges_e": {"Ta": 1.34, "Mo": 0.87, "Ga": -0.36, "C": -1.61}, "charges_of_unlike_sites_e": {"Ga1": -0.27, "Ga2": -0.46, "C1": -1.48, "C2": -1.74}, "mean_basin_volumes_Å3": {"Ta": 13.6, "Mo": 13.8, "Ga": 16.9, "C": 9.6}}, "structure": {"cell": {"a": 3.091, "c": 13.057}, "sites": [["Ta", "1a", 0, 0, 0], ["Mo", "1a", 0, 0, 0.3235], ["Mo", "1b", "1/3", "2/3", 0.4986], ["Mo", "1b", "1/3", "2/3", 0.8191], ["Ga", "1a", 0, 0, 0.6582], ["Ga", "1b", "1/3", "2/3", 0.1662], ["C", "1c", "2/3", "1/3", 0.4111], ["C", "1c", "2/3", "1/3", 0.9058]], "relaxed_in": "r²SCAN", "starting_structure": "a calculated one, made by putting other elements into a structure from the Materials Project or the Crystallography Open Database and relaxing it with the learned potential PET-OMat"}, "ground_state": {"method": "r²SCAN", "program": "our DFT code", "energy_above_hull_meV_per_atom": 69, "magnetic_order": "none"}, "run_times": {"this_property": ["Our DFT code, r²SCAN single point with Bader charges (8 atoms, 972 k-points): 37 s on 4 vCPUs (AMD EPYC)."]}}